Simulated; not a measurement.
{"formula": "Fe3Rh5", "space_group": "Cmmm", "property": "magnetocrystalline anisotropy and orbital moments", "method": {"name": "r²SCAN with spin–orbit coupling, in the projected form, by second variation, summed by tetrahedra", "program": "dft", "known_error": "On 20 ferromagnetic metals in our tests, given their measured structures and orders, it had the measured easy direction for 16 and the anisotropy constant within a factor of two for 10, but another order can reverse its sign. r²SCAN has no unique form for spins that can tilt. On 60 random magnets with small cells, in the DFT code but with smearing, older PAW data and coarser k-meshes, the spin–orbit part in its multicollinear form, which we trust less, differed from the projected form's by a median of 21%, and had the other sign for 6. In the projected form, second variation came within 10% of self-consistent runs for 56 of the 58 of those that had both."}, "notes": ["The anisotropy field is 2K/M, the magnetic hardness is √(K/μ₀M²), and the bound on the energy product is for a coercivity as large as that field.", "The anisotropy is for 0 K, and includes the dipolar energy. We haven't tested the orbital moments against measurements.", "An element's sites are numbered as they come in the structure.", "The remaining notes are on the crystal's structure and ground state.", "r²SCAN puts the magnetic metals Cr, Fe and Co too low in energy beside many of their compounds, so one that has been made can seem unstable, most of all where that element is among its competing phases.", "r²SCAN can give a metal moments that are too large, or that the real one lacks, and can choose the wrong order."], "caution": "Some of these results are doubtful; see the notes after them.", "values": {"anisotropy_constant_MJ_per_m3": 0.18, "anisotropy_energy_meV_per_magnetic_atom": 0.041, "easy_axis": "a", "hard_axis": "b", "direction_is_clear_of_the_k_point_error": true, "anisotropy_field_T": 0.32, "magnetic_hardness_parameter": 0.34, "bound_on_the_energy_product_kJ_per_m3": 285, "spin_magnetisation_T": 1.43, "orbital_moments_μB": {"spins along a": {"Fe1": 0.061, "Fe2": 0.06, "Rh1": 0.03, "Rh2": 0.043, "Rh3": 0.036}, "spins along c": {"Fe1": 0.057, "Fe2": 0.066, "Rh1": 0.03, "Rh2": 0.045, "Rh3": 0.042}}}, "structure": {"cell": {"a": 6.863, "b": 7.96, "c": 3.96}, "sites": [["Fe", "2a", 0, 0, 0], ["Fe", "4j", 0, 0.2768, 0.5], ["Rh", "2b", 0.5, 0, 0], ["Rh", "4e", 0.25, 0.25, 0], ["Rh", "4h", 0.2197, 0, 0.5]], "relaxed_in": "r²SCAN", "starting_structure": "a calculated one from the Alexandria database"}, "ground_state": {"method": "r²SCAN", "program": "dft", "energy_above_hull_meV_per_atom": 62, "magnetic_order": "ferromagnetic", "kind_of_order_is_decided_in_this_method": false}, "notes_on_the_results": {"notes": ["Spin–orbit coupling is added to the collinear state by second variation. In r²SCAN the spin moments within atomic spheres are Fe1 3.34, Fe2 3.41, Rh1 0.58, Rh2 0.76, Rh3 0.74 μB. The magnetic atoms are taken to be those of Fe1 and Fe2.", "The easiest direction is a. Spins along c cost 0.041 meV per magnetic atom more, and along b, the hardest, 0.080. The barrier between the first two is K = 0.184 MJ/m³, to within about 0.040 from the k-points and how they are summed.", "In meV per magnetic atom, the energy along c less that along a is made of +0.0368 from spin–orbit coupling in second variation with smearing, +0.0179 from removing the smearing and −0.0133 from the dipolar fields between the atoms (without a sample's shape). Half the change in each element's spin–orbit energy is Fe −0.0859, Rh +0.1175. That splits what two elements cause together equally between them, and would add up to the first part if second order were exact.", "Orbital moments are means over a site's atoms, projected on orthogonalised (Löwdin) atomic orbitals, in second variation, and positive where parallel to the atom's spin.", "The elements' parts nearly cancel, so second variation may be far off a self-consistent result.", "The dipolar part is summed over the spin density of the run without spin–orbit coupling. It leaves out each atom's field on itself, taking an atom to be all the points that lie nearest to it.", "In its projected form, r²SCAN sees the spin density only along the direction that is being tested, so a tilt of the spins away from that direction has no exchange field.", "The finest k-mesh has 11,664 points. The directions' energies are summed on it by tetrahedra, which have no smearing but converge more slowly with the k-mesh. The density, the spin and orbital moments and the elements' shares have a Gaussian smearing of 0.1 eV. The PAW data and the cutoff, of 561 eV, are the defaults of the DFT code.", "The remaining notes are on the crystal's structure and ground state.", "The search of magnetic orders also led to another form, with space group Amm2 and 13.56 Å³ per atom, which is 6 meV per atom lower, and which the energy above the hull doesn't count.", "The magnetic order is undecided, since the lowest states are too close to rank with confidence.", "The ground state leaves out spin–orbit coupling, which is strong on Rh, and can change or remove the moments, and with them the order and any gap."]}, "run_times": {"this_property": ["r²SCAN single point (8 atoms, 432 k-points, spin-polarised): 66 s on 4 vCPUs (Intel Xeon).", "NumPy and SciPy, dipolar sum over the spin density: 7 s on 4 vCPUs (Intel Xeon).", "r²SCAN single point with force-theorem magnetic anisotropy, continued from the converged state, 2 runs (8 atoms, 432 k-points, spin-polarised): 13 min (3,456-point k-mesh for the non-self-consistent bands) and 26 min (11,664-point k-mesh for the non-self-consistent bands) on 4 vCPUs (Intel Xeon).", "Together these used 2.6 vCPU-hours."]}}